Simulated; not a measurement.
{"step": "SiF4* → SiF3* + F*", "covered_by": "Si*, 20 in the cell, or 14.8 a nm²", "face": "Mo₃Si(110)", "about": "Part of a network of reactions for the thermal atomic layer deposition of Mo3Si on itself. The slab was cut from the crystal at rev-vdW-DF2's lattice (a = 4.891 Å), and is 6.7 Å thick, with its lowest 44% of atoms held and Si outermost. In rev-vdW-DF2 it had the lowest surface energy of 15 endings of 5 low-index faces that aren't polar, each in its smallest cell, at chemical potentials midway between those of the film's equilibria with its two neighbouring solids. In rev-vdW-DF2's tests of this slab with Cl, CO and an adatom, a finer k-mesh than the energies' moved an energy of adsorption by up to 0.008 eV (0.5%), a wider cell (where the site was the same) by 0.005 eV (0.3%), and more held layers by 0.05 eV (3.1%), where the percentages are of those energies' mean size.", "method": "Plane-wave PAW DFT in our DFT code. rev-vdW-DF2 made the structures and vibrations, from starts that learned potentials proposed, and r²SCAN+rVV10, optB88-vdW and RPBE are single points on those structures. optB88-vdW is close kin to rev-vdW-DF2, so their agreement shows little. RPBE has no dispersion, so it binds large fragments too weakly, to the slab and to each other. A star marks what is adsorbed. Energies are electronic, with no zero-point energy unless they say so. PET-MAD ran with D3 dispersion. The slab is Mo48Si24, with its lowest 32 atoms held, in a cell of 1.35 nm² by 27.5 Å, with a dipole correction. Its k-mesh is 2×2 shifted for structures and 3×3 shifted for energies, which are extrapolated from a Gaussian smearing of 0.2 eV. Each energy had a search for lower electronic states. rev-vdW-DF2's also tested for a magnet, and the other methods have spin only where it found one. In a bond or a structure the slab's atoms are marked (s) and the layer's (l), and z is from the slab's highest atom under the layer alone. Atoms count as bonded within 1.22 times the sum of their covalent radii plus 0.1 Å, and hollows of different stacking aren't told apart. Wavenumbers are with the slab held still, so by the reduced mass the stretch of a bond to one of its atoms is too low, by up to about half where that atom is much the lighter. The layer is held still too, so the stretch of a heavy atom's bond to one of its light atoms can be several times too low. The layer serves as the surface. Its atoms stay near their places in the lowest arrangement found in which all touch the slab, and none of the slab's moves by over about 1.8 Å. Each energy is taken against that layer alone. Whatever the equation names is added to the whole layer. Whether such a layer would form, or last at a process's temperature, isn't tested here. Each reactant and product is at its lowest found, in a cell of its own with the whole layer. But SiF4* was sought by landing the free molecule, so a lower form may lie behind a barrier. A path may pass through such a form, and the values still count from the given one.", "the_layer_alone_in_rev-vdW-DF2": {"copies_by_their_bonds": {"Si to 3 Mo and 2 Si": 8, "Si to 2 Mo and 1 Si": 4, "Si to 1 Mo and 1 Si": 4, "Si to 2 Mo and 2 Si": 2, "Si to 1 Mo": 2}, "contacts_of_bonding_length_between_copies": {"Si–Si": 27}}, "search": "The learned potential PET-MAD began 18 scans and 40 guesses with the bonds half made, and refined the lowest. DFT tried 2 of its lowest paths, and a lower one may exist. Moves between sites are taken to be faster than the step.", "known_errors": ["Against 15 barriers of small molecules on Ru, Rh, Ir and NiAl, derived from measurements (three are those of functionals that match molecular beams, one of them RPBE), the mean absolute error was 0.41 eV (46% of the mean size) in rev-vdW-DF2, 0.50 (55%) in r²SCAN+rVV10, 0.35 (39%) in optB88-vdW and 0.16 (18%) in RPBE. On average rev-vdW-DF2 put the 7 from the gas 0.56 eV (77%) too low, the 5 splittings on the surface 0.29 eV (31%) too low and the 3 recombinations 0.28 eV (22%) too high. In rev-vdW-DF2, 29 differences between them of over 0.2 eV (0.87 on average) were 58% off, and 86% had the right sign. So rev-vdW-DF2 missed our pass mark (0.2 eV and 25%, with differences under 50% off and 85% right in sign). RPBE met it. Trends between faces are barely tested. No measured case had a halogen, a precursor or a large ligand, or was on Mo or a silicide.", "That check is of clean faces. Among spectators only two values were checked, water's binding among O on Ru and CO's barrier to burning among O on Rh (with 0.44 of a layer, against the measured 0.5), and the mean absolute error was 0.18 eV (20% of the mean size) in rev-vdW-DF2, 0.33 (37%) in r²SCAN+rVV10, 0.18 (21%) in optB88-vdW and 0.27 (30%) in RPBE. These are too few for a pass.", "A lower arrangement may exist. A fragment that is no step's reactant has seldom had such a start.", "Of 161 random states and tops on covered faces, a search twice as long from another seed found one lower by over 0.1 eV for 29 (18%), by 1.12 eV at most, and only a higher one for 25. It found one for 1 of the 2 that had none.", "In 14 random cases with no spin in the narrower cells, VASP's r²SCAN+rVV10 gave the saddles' heights over their two ends within 0.008 eV of this program's on average (1.0% of their mean size), and 0.04 eV at worst."], "outcome": "The top is a saddle that was converged on DFT's forces, with a negative curvature along its mode. DFT relaxations from its two sides gave the structures before and after it. Those could stop at 0.05 eV/Å, so either may be a shelf and no true minimum.", "top_above_the_reactants_eV": {"covered": {"rev-vdW-DF2": 1.08, "r²SCAN+rVV10": 1.27, "optB88-vdW": 1.03, "RPBE": 1.45, "range": "0.42 eV, 35% of their mean size (0.24 eV without RPBE)"}, "clean": {"rev-vdW-DF2": 0.65, "r²SCAN+rVV10": 0.8, "optB88-vdW": 0.66, "RPBE": 1.05}}, "top_above_the_free_molecule_eV": {"covered": {"rev-vdW-DF2": 0.83, "r²SCAN+rVV10": 0.97, "optB88-vdW": 0.69, "RPBE": 1.57, "range": "0.88 eV, 87% of their mean size (0.28 eV without RPBE)", "signs": "agree"}, "clean": {"rev-vdW-DF2": 0.43, "r²SCAN+rVV10": 0.52, "optB88-vdW": 0.37, "RPBE": 1.15}}, "top_above_the_products_eV": {"covered": {"rev-vdW-DF2": 1.52, "r²SCAN+rVV10": 1.44, "optB88-vdW": 2.0, "RPBE": 1.83, "range": "0.56 eV, 33% of their mean size (0.56 eV without RPBE)"}, "clean": {"rev-vdW-DF2": 1.08, "r²SCAN+rVV10": 1.06, "optB88-vdW": 1.1, "RPBE": 1.31}}, "reaction_energy_eV": {"covered": {"rev-vdW-DF2": -0.44, "r²SCAN+rVV10": -0.16, "optB88-vdW": -0.96, "RPBE": -0.38, "range": "0.80 eV, 165% of their mean size (0.80 eV without RPBE)", "signs": "agree"}, "clean": {"rev-vdW-DF2": -0.43, "r²SCAN+rVV10": -0.26, "optB88-vdW": -0.44, "RPBE": -0.26}}, "rise_of_the_top_from_the_clean_face_eV": {"rev-vdW-DF2": 0.39, "r²SCAN+rVV10": 0.45, "optB88-vdW": 0.32, "RPBE": 0.43, "range": "0.13 eV, 33% of their mean size (0.13 eV without RPBE)", "signs": "agree"}, "rates": {"about": "By transition-state theory, at kT/h over the highest in free energy of the top and the two sides, with no tunnelling, diffusion or count of equivalent paths. Where two fragments meet, a constant is per site, and is to be multiplied by both coverages. The adsorbate's atoms vibrate harmonically on a rigid slab, with imaginary modes and those under 50 cm⁻¹ raised to that, which understates the entropy of what is loosely bound. They leave out the layer's own vibrations and the entropy of its arrangements.", "°C": [200, 300, 400], "forward": {"rev-vdW-DF2_zero_point_change_to_the_top_eV": -0.05, "rev-vdW-DF2_prefactor_over_the_top_at_300_°C_per_s": "2.5e+11", "log10_rate_constant_per_s": {"rev-vdW-DF2": [0.4, 2.3, 3.7], "r²SCAN+rVV10": [-1.7, 0.6, 2.3], "optB88-vdW": [0.9, 2.7, 4.0], "RPBE": [-3.6, -1.0, 0.9], "range": [4.5, 3.7, 3.1], "range_without_RPBE": [2.6, 2.1, 1.7]}}, "backward": {"rev-vdW-DF2_zero_point_change_to_the_top_eV": -0.02, "rev-vdW-DF2_prefactor_over_the_top_at_300_°C_per_s": "1.3e+12", "log10_rate_constant_per_s": {"rev-vdW-DF2": [-3.9, -1.1, 0.9], "r²SCAN+rVV10": [-3.0, -0.3, 1.5], "optB88-vdW": [-9.0, -5.3, -2.7], "RPBE": [-7.2, -3.8, -1.4], "range": [6.0, 5.0, 4.2], "range_without_RPBE": [6.0, 5.0, 4.2]}}, "from_the_gas": {"about": "Of an ideal gas that is trapped at every collision, and then either leaves or takes this step, on 15 sites a nm².", "collisions_per_site_and_s_at_10_Pa": [7900.0, 7200.0, 6600.0], "log10_chance_per_collision": {"rev-vdW-DF2": [-12.3, -10.6, -9.4], "r²SCAN+rVV10": [-13.8, -11.9, -10.4], "optB88-vdW": [-10.8, -9.4, -8.3], "RPBE": [-20.2, -17.2, -15.0], "range": [9.4, 7.8, 6.7], "range_without_RPBE": [3.0, 2.5, 2.1]}}}, "in_rev-vdW-DF2": {"apart": {"SiF4*": "no bond to the slab", "F*": "F to 1 Si", "SiF3*": "Si to 1 Si"}, "along_the_path": {"before": {"eV_against_the_top_on_the_structures_mesh": -1.07, "parting_F1–Si2_Å": 1.57, "bonded": "no bond to the slab"}, "top": {"eV_against_the_top_on_the_structures_mesh": 0.0, "parting_F1–Si2_Å": 1.87, "bonded": "F to 1 Si; Si to 1 Si"}, "after": {"eV_against_the_top_on_the_structures_mesh": -0.47, "parting_F1–Si2_Å": 2.92, "bonded": "F to 1 Si; Si to 1 Si"}}, "at_the_top": {"bonds_to_the_slab_Å": {"F1–Si(l)": [2.14], "Si2–Si(l)": [2.44]}, "own_bonds_Å": {"F1–Si2": 1.87, "Si2–F3": 1.65, "Si2–F4": 1.6, "Si2–F5": 1.61}, "bader_charge_e": -0.67, "bader_charges_e": {"F1": -0.85, "Si2": 2.73, "F3": -0.86, "F4": -0.84, "F5": -0.85}, "work_function_eV": {"the_layer_alone": 4.7, "with_it": 5.49}, "wavenumbers_cm-1": "110i 43 65 74 110 155 190 295 318 331 403 426 721 779 884", "structure_Å": "F1 0.00 0.00 3.12; Si2 0.94 -1.50 3.74; F3 1.84 -2.86 3.98; F4 1.41 -0.66 5.02; F5 -0.50 -2.20 3.97; Si(l) 0.97 1.11 1.58; Si(l) 2.31 -0.91 1.81"}}, "notes": ["SiF4* is taken as it lands from the gas, with no full bond from its Si to the slab. A form with one may be much lower, and may be the one in which it lands on another face.", "In RPBE the reactant lies above the free molecule at this structure, so barriers and rates from that state mean little there."], "doubts": ["Some of these results are doubtful; see the notes after them."], "notes_on_the_results": {"doubts": ["F* moves distant atoms of the slab or the layer by up to 1.18 Å, so its energy may include a change of the face itself.", "In rev-vdW-DF2 1 of 5 starts of F* didn't stay as they were. The lowest of those moved an atom of the surface by 1.6 Å, 0.16 eV above the given state.", "SiF3* moves an atom of the slab or the layer by 1.36 Å, so it doesn't simply lie on the face as that was cut."]}, "run_times": ["a search for a fragment's layers with the learned potential PET-MAD (104 atoms): 2,033 s on 16 vCPUs (AMD EPYC).", "anneals by molecular dynamics, and relaxations with a learned potential, and not DFT (92 atoms): 119 s on one shared H100.", "relaxations with a learned potential, and not DFT (92 atoms): 2 s on one shared H100.", "rev-vdW-DF2 relaxation of a slab in our DFT code, 5 runs (92 atoms): 88 to 123 s each on 16 vCPUs (AMD EPYC, Intel Xeon).", "rev-vdW-DF2 single point on a slab in our DFT code, with a search for lower electronic states, 4 runs (92 to 97 atoms): 26 to 633 s each on 16 vCPUs (AMD EPYC, Intel Xeon).", "a search for a fragment's poses with the learned potential PET-MAD (97 atoms): 731 s on 16 vCPUs (Intel Xeon).", "a search for a step's saddles with the learned potential PET-MAD (97 atoms): 2,395 s on 16 vCPUs (Intel Xeon).", "rev-vdW-DF2 search for a saddle and its ends in our DFT code, with the learned potential PET-MAD choosing the steps (97 atoms): 2,164 s on 16 vCPUs (Intel Xeon).", "r²SCAN+rVV10 single point on a slab in our DFT code, with a search for lower electronic states, 2 runs (92 to 97 atoms): 247 to 283 s each on 16 vCPUs (AMD EPYC, Intel Xeon).", "optB88-vdW single point on a slab in our DFT code, with a search for lower electronic states, 2 runs (92 to 97 atoms): 77 to 189 s each on 16 vCPUs (AMD EPYC, Intel Xeon).", "RPBE single point on a slab in our DFT code, with a search for lower electronic states, 2 runs (92 to 97 atoms): 50 to 103 s each on 16 vCPUs (AMD EPYC, Intel Xeon).", "rev-vdW-DF2 force constants of an adsorbate by finite differences in our DFT code (97 atoms): 654 s on 16 vCPUs (AMD EPYC)."]}